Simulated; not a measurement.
{"formula": "Pd2Pt12B5", "space_group": "C2/m", "property": "orbital make-up of the electronic states", "method": {"name": "r²SCAN, with Löwdin's projections of the states", "program": "our DFT code", "known_error": "In our tests on 61 crystals, our DFT code and VASP agreed within 0.05 eV on a centre and 1 point on a share nine times in ten, but another choice of orbitals often changes a share by 10 to 60% of itself, and typically moves a centre by 0.1 eV, or by 0.3 for an early metal's d and 0.7 for a metal's p."}, "notes": ["Our DFT code projects the states on free atoms' orbitals, made orthogonal by Löwdin's method, and our own script averages over energy, so counts and shares are approximate.", "A shell's centre is the mean energy of the middle 80% of its filled states, over all its element's atoms, and its marks are the means around their 10% and 90% points. Its count includes its share of the bonds, so a formally empty shell has one too.", "Energies are from the Fermi level, and states are counted down to −12 eV, or −17 for B 2p. A shell may have gaps between its marks, so its centre is a mean and needn't be a level. Weight in a distant band can pull a mark far out, and the centre too.", "Densities of states are of both spins, and are converged to about 5%, except beside narrow peaks and in dips. Those at the Fermi level are averaged over about 0.1 eV, so beside a steep edge they take in its tail.", "The rest of the states lies in shells that aren't named, such as most elements' outer s, or in no orbital, as between the atoms. Most metals' empty p shells aren't projected on, so their neighbours' counts and shares take in part of that weight.", "These states are calculated without spin–orbit coupling, which would split Pt 5d."], "values": {"filled_shells": {"Pd 4d": {"electrons_per_atom": 9.2, "centre_eV": -2.92, "lower_mark_eV": -5.3, "upper_mark_eV": -1.0}, "Pt 5d": {"electrons_per_atom": 8.9, "centre_eV": -3.64, "lower_mark_eV": -6.6, "upper_mark_eV": -1.1}, "B 2p": {"electrons_per_atom": 2.5, "centre_eV": -5.59, "lower_mark_eV": -7.7, "upper_mark_eV": -1.8}}, "states_at_the_fermi_level_per_eV_per_atom": 0.51, "mean_states_per_eV_per_atom_in_ranges_from_the_fermi_level": {"−1.5 to 0 eV": 0.77, "−0.3 to 0 eV": 0.59, "0 to 0.3 eV": 0.4, "0 to 1.5 eV": 0.28}, "shares_at_the_fermi_level_percent": {"Pt 5d": 67, "Pd 4d": 12, "B 2p": 8, "the rest": 12}, "states_at_the_fermi_level_per_eV_per_atom_of_its_element": {"Pd 4d": 0.58, "Pt 5d": 0.54, "B 2p": 0.16}}, "structure": {"cell": {"a": 11.275, "b": 5.508, "c": 8.45, "beta": 96.21}, "sites": [["Pd", "4g", 0, 0.2525, 0], ["Pt", "4i", 0.0635, 0, 0.7357], ["Pt", "4i", 0.4341, 0, 0.2789], ["Pt", "8j", 0.1334, 0.2532, 0.4357], ["Pt", "8j", 0.2271, 0.2489, 0.152], ["B", "2c", 0, 0, 0.5], ["B", "4i", 0.2724, 0, 0.3854], ["B", "4i", 0.3463, 0, 0.0307]], "relaxed_in": "r²SCAN", "starting_structure": "a calculated one from the Alexandria database"}, "ground_state": {"method": "r²SCAN", "program": "our DFT code", "energy_above_hull_meV_per_atom": 55, "magnetic_order": "none"}, "notes_on_the_results": {"notes": ["Within 1.5 eV of the Fermi level the density of states, per eV and atom and averaged over about 0.1 eV, is highest (1.17) at the lower end of that range. Within 1.5 eV of the Fermi level it is lowest (0.20) at +0.95 eV."]}, "run_times": {"this_property": ["Our DFT code, r²SCAN single point with density of states (19 atoms, 245 k-points, 1,352-point k-mesh for the density of states): 2.6 min on 16 vCPUs (Intel Xeon)."]}}